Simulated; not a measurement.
{"formula": "BaMnS2", "space_group": "Cmcm", "property": "lattice thermal conductivity", "of": {"temperature_K": 600}, "method": {"name": "the phonons' Boltzmann equation with three-phonon, four-phonon and isotope scattering but none by spins, and wave-like tunnelling between branches, on forces from r²SCAN+rVV10", "program": "The DFT code, phono3py 4.13 and FourPhonon 1.3, with our own scripts for the force constants", "known_error": "In our tests near 300 K, some in PBEsol, crystals that were too anharmonic for this method or had imaginary modes came out at 0.3 to 4 times the measured value."}, "notes": ["The crystal is taken as perfectly ordered, and any mixing of its elements on one kind of site, as in a solid solution, would usually lower the conductivity, and greatly if their masses differ widely.", "An element's sites are numbered in the order in which the structure lists them.", "Wavevectors q are in the reciprocal axes of the conventional cell. After ≡ comes the shortest equivalent one.", "The remaining notes are on the crystal's structure and ground state.", "A non-collinear magnetic order, of which none was calculated, may be lower.", "Without a U, the gap in r²SCAN+rVV10 of a compound with moments on an open d shell can be several times too narrow.", "r²SCAN+rVV10 can choose the wrong magnetic order, or give one to a crystal that really has none."], "caution": "Some of these results are doubtful; see the notes after them.", "structure": {"cell": {"a": 4.102, "b": 13.968, "c": 6.96}, "sites": [["Ba", "4c", 0, 0.3761, 0.25], ["Mn", "4c", 0, 0.1127, 0.25], ["S", "4a", 0, 0, 0], ["S", "4c", 0, 0.701, 0.25]], "relaxed_in": "r²SCAN+rVV10", "starting_structure": "a calculated one from the Materials Project"}, "values": {"conductivity_W_per_m_K": null}, "ground_state": {"method": "r²SCAN+rVV10", "program": "dft", "energy_above_hull_meV_per_atom": 0, "magnetic_order": "antiferromagnetic"}, "notes_on_the_results": {"notes": ["The conductivity isn't settled, since at 600 K the calculated widths of its phonons are on average 11.7% of their frequencies, and we trust this perturbation theory only up to 8%. Without four-phonon scattering, whose calculated rates are unsure once they are so high, the mean width would be 6.1%. The fitted force constants give no imaginary phonon.", "The solution itself came to 0.75 W/(m K), as a mean over directions. That and the figures below may be far off, and count as no values. In our tests, crystals that were too anharmonic mostly came out at 0.4 to 0.9 times their measured conductivities, but CuI at 4 times. The force constants were fitted to the forces in 34 randomly displaced supercells, without the long-range forces of Born charges, which couldn't be calculated.", "By direction, the solution came to 0.94 W/(m K) along a, 0.71 along b and 0.60 along c.", "The forces are those of the antiferromagnetic state that was calculated, at 0 K. Its spins then have less symmetry than the crystal, so the fit averages the force constants over their domains, and misses the harmonic forces by 1.2%. Heat that the spins carry is left out, and so is their scattering of phonons. That scattering would lower the lattice's part, above all where the spins are disordered. In our test at 300 K, MnF₂, MnO and MnTe, and NiO and Fe₂O₃ with a U, came out at 0.7 to 1.4 times their measured conductivities, but Cr₂O₃ at 3.4 times.", "The heat capacity is 1.63 MJ/(m³ K). In displacements as large as classical thermal motion's, the cubic forces are 29% of the harmonic ones. The strongest bonds set that figure, which says little of a loosely held atom. Over all the modes, most of which carry little heat, the phonons' widths are on average 11.7% of their frequencies, and would be 6.1% without four-phonon scattering. Four-phonon collisions make 32% of the scattering of those that carry the heat.", "Half of the heat is carried by phonons below 55 cm⁻¹, and nine tenths below 185, in a spectrum that reaches 406. Half is carried by free paths of over 3.1 nm, in modes that hold 1.5% of the heat capacity. Half is carried by phonons that are faster than 2.1 km/s, and half by those that live longer than 1.6 ps. These medians follow whichever modes still carry the heat, so more scattering can raise them.", "By frequency, in steps of 50 cm⁻¹ from zero, the shares of the heat are 47, 24, 15, 7, 1 and 2%, with 5% above 300. By branch, counted from the lowest at each wavevector, the first 6 carry 10, 36, 9, 6, 4 and 3%, and the other 18 together 33%.", "These are the 8 modes with the largest shares of the heat on this mesh of 1,350 wavevectors, each with its number of equivalent wavevectors, its frequency, speed and lifetime, and their joint share: branch 2 at q = (1/15, 1/5, 0), ×4, 17 cm⁻¹, 2.3 km/s, 100 ps, 9.1%; branch 2 at q = (0, 0, 1/9), ×2, 13 cm⁻¹, 2.5 km/s, 34 ps, 2.1%; branch 2 at q = (0, 1/5, 0), ×2, 16 cm⁻¹, 3.2 km/s, 23 ps, 2.0%; branch 2 at q = (1/15, 2/5, 0), ×4, 28 cm⁻¹, 2.9 km/s, 19 ps, 2.0%; branch 3 at q = (0, 1/5, 0), ×2, 23 cm⁻¹, 4.7 km/s, 9.6 ps, 1.8%; branch 2 at q = (0, 1/5, 1/9), ×4, 20 cm⁻¹, 2.9 km/s, 12 ps, 1.7%; branch 2 at q = (1/15, 0, 0), ×2, 17 cm⁻¹, 3.1 km/s, 17 ps, 1.6%; branch 1 at q = (1/15, 1/5, 1/9), ×8, 20 cm⁻¹, 2.2 km/s, 7.5 ps, 1.1%. The modes nearest Γ also stand for the longer waves that the mesh misses, so their shares, and those of the lowest frequencies, depend on the mesh. The four-phonon rates are sampled at random, so the lifetime and share of a mode that is scattered mostly that way can be far off.", "It would be 70% higher without four-phonon scattering, the same with one isotope of each element, and the same by relaxation times, which treat every collision as resisting the flow. The rise without four-phonon scattering is more than those collisions' share suggests, partly since it rests on modes with little other scattering, which are sampled coarsely. Tunnelling between modes gives 22% of it, or 0.16 W/(m K), which is left out of the shares of the heat above. Our own correction for the longest sound waves, which phono3py's mesh samples poorly, gives 8% of the conductivity. In grains of 100 nm, whose walls scatter every phonon, it is 0.66 W/(m K), or 88% as much. Of the heat in those grains, tunnelling aside, half is carried below 70 cm⁻¹ and nine tenths below 192, and the lowest three branches carry 46%. With the bulk crystal's tunnelling, the conductivity within such a grain is 0.82 W/(m K) along a, 0.60 along b and 0.56 along c. Tunnelling isn't calculated again for the mean values without four-phonon scattering, with one isotope of each element and in grains, but is held at 0.16 W/(m K).", "By the fitted force constants, the lowest optical mode at Γ is 30 cm⁻¹, moving the atoms mostly along c, with 65% of its kinetic energy on S (54% on S2 and 11% on S1) and 27% on Ba; and the lowest mode of the waves that double the cell, at the zone-boundary point q = (1, 0, 0) ≡ (0, 1, 0), is 10 cm⁻¹, moving the atoms mostly along c, with 78% of its kinetic energy on Ba and 14% on S (13% on S1). Under 40 cm⁻¹ the fit can be off by tens of cm⁻¹, and can hide a weak instability.", "At 600 K its phonons are strongly damped. Heat then also shifts their frequencies, which is left out, and can change the value by a third or more.", "In its harmonic spectrum, by frozen waves, a mode at Γ or on the zone's boundary is too soft, beside the calculation's noise, to be sure of its frequency or that it's real.", "The remaining notes are on the crystal's structure and ground state.", "The crystal's relaxation began in space group Pnma with 16 atoms in the primitive cell, and ended within 0.03 Å of the higher symmetry of space group Cmcm."]}, "run_times": {"this_property": ["Drawing of randomly displaced supercells: 2 s on 4 vCPUs (AMD EPYC).", "r²SCAN+rVV10 single point, 38 runs (spin-polarised): from 24 s (96 atoms, 2 k-points) to 5.9 min (160 atoms, 2×2×2 k-mesh) on 16 vCPUs (AMD EPYC), summing to 51 min.", "PBEsol+U single point, 2 runs (32 atoms, spin-polarised): 16 s (18 k-points) and 21 s (48 k-points) on 16 vCPUs (AMD EPYC).", "PBEsol+U relaxation (32 atoms, 18 k-points, spin-polarised, 9 steps): 40 s on 16 vCPUs (AMD EPYC).", "PBEsol+U single point with band energies, 2 runs (32 atoms, 48 k-points, spin-polarised): 25 s (bands at 5 k-points) and 52 s (bands at 46 k-points) on 16 vCPUs (AMD EPYC).", "PBEsol+U DFPT permittivity and Born charges with their ground state (32 atoms, 24 k-points, 48-point k-mesh for the field's response in a reduced basis, spin-polarised): 9.9 min on 32 vCPUs (AMD EPYC).", "phono3py and FourPhonon, phonon Boltzmann transport with three-phonon scattering and randomly sampled four-phonon processes, after a fit of force constants to given forces (8 atoms, 1,350 three-phonon q-points): 3.9 min on 16 vCPUs (AMD EPYC).", "Together these used 21 vCPU-hours."]}}